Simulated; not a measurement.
{"formula": "Mg2Ge", "space_group": "Fm-3m", "property": "the elastic constants, and the bulk, shear and Young's moduli, in a hybrid", "method": {"name": "small strains in a hybrid, starting from the crystal as relaxed in HSEsol", "program": "dft", "run_in": "HSEsol", "as_run": ["The DFT code strained the relaxed crystal in HSEsol. Its stresses are corrected for a coarse k-mesh by runs of r²SCAN."], "in_general": "The crystal is strained slightly along each independent direction, in the hybrid that relaxed it and its own magnetic order. Each cell's atoms are relaxed on a coarse k-mesh, and r²SCAN's change of stress on a fine one corrects for that, except in a magnetic or correlated insulator, or where a strain nearly closes r²SCAN's gap. The moduli are Hill's means at 0 K. The DFT code relaxes the crystal and each strained cell's atoms, and gives the stresses. Our own scripts combine them and fit the constants."}, "notes": ["The DFT code strained the relaxed crystal in HSEsol. Its stresses are corrected for a coarse k-mesh by runs of r²SCAN."], "values": {"bulk_modulus_in_GPa": 57, "shear_modulus_in_GPa": 49, "Young's_modulus_in_GPa": 114}, "structure": {"cell": {"a": 6.341}, "sites": [["Mg", "8c", 0.25, 0.25, 0.25], ["Ge", "4a", 0, 0, 0]], "relaxed_in": "HSEsol", "starting_structure": "a measured one from the Crystallography Open Database"}, "notes_on_the_results": {"notes": ["Elastic constants in GPa (atoms relaxed under strains of about 1%): C₁₁ = 124, C₁₂ = 22.9, C₄₄ = 48.2.", "A polycrystal, by Hill's mean: bulk modulus 56.5 GPa, shear modulus 49.1 GPa, Young's modulus 114 GPa, Poisson's ratio 0.16.", "Held at the hybrid's lattice and not its own, and with its atoms relaxed, r²SCAN gives a bulk modulus of 58.6 GPa and a shear modulus of 50.9 GPa."]}, "run_times": {"this_calculation": ["r²SCAN relaxation in a fixed cell for the elastic constants (3 atoms, 17×17×17 k-mesh, 1 step): 9 s on 4 vCPUs (Intel Xeon).", "r²SCAN relaxation in a fixed cell for the elastic constants, 2 runs (3 atoms, 17×17×17 k-mesh, 3 steps): 12 to 30 s each on 16 vCPUs (AMD EPYC).", "HSEsol relaxation in a fixed cell for the elastic constants, 2 runs (3 atoms, 5×5×5 k-mesh, 1 step): 5 to 6 s each on 16 vCPUs (AMD EPYC).", "r²SCAN single point for the elastic constants, 4 runs (3 atoms): from 1 s (5×5×5 k-mesh) to 39 s (17×17×17 k-mesh) on 4 vCPUs, summing to 51 s.", "Together these used 18 vCPU-minutes."]}}